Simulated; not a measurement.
{"formula": "KTeO2F", "space_group": "P2_1/c", "property": "refractive index and optical absorption", "method": {"name": "r²SCAN by independent particles, moved to HSE06's gap, without excitons, local fields, phonons or spin–orbit coupling", "program": "dft", "known_error": "In our tests on 54 crystals with direct gaps over 1.2 eV, it missed the refractive index measured below the gap by 3% on average, while Abbe numbers were about a quarter too high, and absorption near the edge was often only half the measured."}, "notes": ["If p, d or f levels of Te form a band edge, spin–orbit coupling mixes them, which can brighten a weak or forbidden transition, though not one that parity forbids, and can shrink the spread between polarisations.", "Coordinates of k are in the reciprocal axes of the conventional cell.", "The remaining notes are on the crystal's structure and ground state.", "The gap in r²SCAN is typically 20 to 30% too narrow, by our tests."], "structure": {"cell": {"a": 6.195, "b": 15.024, "c": 12.97, "beta": 114.47}, "sites": [["K", "4e", 0.1599, 0.1844, 0.3687], ["K", "4e", 0.2041, 0.6833, 0.4849], ["K", "4e", 0.3375, 0.0721, 0.1003], ["Te", "4e", 0.0802, 0.0533, 0.7811], ["Te", "4e", 0.319, 0.539, 0.0915], ["Te", "4e", 0.4371, 0.1846, 0.6995], ["O", "4e", 0.1557, 0.523, 0.3997], ["O", "4e", 0.1843, 0.2454, 0.1801], ["O", "4e", 0.1815, 0.548, 0.198], ["O", "4e", 0.2728, 0.098, 0.5838], ["O", "4e", 0.3658, 0.0328, 0.3154], ["O", "4e", 0.39, 0.106, 0.821], ["F", "4e", 0.0292, 0.1494, 0.8887], ["F", "4e", 0.3397, 0.6777, 0.1124], ["F", "4e", 0.4677, 0.2429, 0.0671]], "relaxed_in": "r²SCAN", "starting_structure": "a calculated one from the Materials Project"}, "values": {"refractive_index_at_long_wavelengths": 1.75, "electronic_permittivity": 3.05, "refractive_index_at_589_nm": 1.78, "refractive_index_at_589_nm_by_polarisation": {"at 51° from c": 1.72, "at 26° from a": 1.81, "along b": 1.81}, "birefringence_at_long_wavelengths": 0.088, "birefringence_at_589_nm": 0.098, "abbe_number": 30, "onset_of_direct_absorption_at_1_per_μm_eV": 5.03, "onset_above_band_gap_eV": 0.01, "onset_of_direct_absorption_at_10_per_μm_eV": 5.13, "direct_absorption_at_589_nm_per_μm": 0, "efficiency_of_an_ideal_solar_cell_0.5_μm_thick_by_direct_absorption_percent": 0.0}, "ground_state": {"method": "r²SCAN", "program": "dft", "energy_above_hull_meV_per_atom": 0, "magnetic_order": "none"}, "notes_on_the_results": {"notes": ["Every transition is moved up by 0.86 eV, which makes the least direct gap 5.02 eV, as in HSE06. That is also its band gap, to within 0.02 eV.", "The transition across r²SCAN's least direct gap, at a point near k = (0.26, 0, 0.17), is weak: its Kane energy 2|p|²/m is 0.13 eV, as a mean over polarisations. The first transition at that point whose mean Kane energy is 1 eV or more lies 0.88 eV higher.", "Some polarisation reaches 1 per μm at 5.02 eV, and at 5.11 eV all of them do, a spread of 0.09 eV. The first polarisation lies at 6° from a and the last at 35° from c, 85° apart.", "Up to 12 eV, the mean ε₂, smoothed by 0.1 eV, has peaks of 3.4 at 6.1 eV, 2.9 at 7.2 eV and 3.3 at 8.5 eV.", "The onsets share the error of HSE06's gap. In our tests on crystals other than halides to which it gave 4 to 6 eV, HSE06 missed 14 measured band gaps by 0.4 eV on average, nearly always too narrow, and 28 edges of absorption by as much, either way."]}, "run_times": {"this_property": ["HSE06 single point with band energies (60 atoms, 6 k-points, bands at 9 k-points): 88 s on 32 vCPUs (Intel Xeon).", "r²SCAN single point with independent-particle optics (60 atoms, 20 k-points, 479 bands, k·p interpolation between the k-points): 3.1 min on 16 vCPUs (Intel Xeon).", "r²SCAN single point with independent-particle optics (60 atoms, 20 k-points, 1 k-point for the optics, 115 empty bands): 96 s on 16 vCPUs (Intel Xeon).", "Together these used 2.0 vCPU-hours."]}}